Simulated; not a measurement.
{"formula": "Ba3Sb4O", "space_group": "P2_1/c", "property": "relaxed structure and formation energy", "method": {"name": "r²SCAN+rVV10", "program": "dft", "known_error": "On compounds with a large volume per atom in our tests, it missed measured formation enthalpies by 0.06 eV per atom and volumes by 1.7% on average. Its competing phases and elements may have used one too. Put on one zero, their energies agreed within 0.13 meV per atom in nine of ten, but about one magnetic run in fifty ended in another state."}, "notes": ["A learned potential took the relaxation's first steps, and DFT finished it. No distortion of lower symmetry was looked for, except any that an order of spins or orbitals brings, so the crystal may be unstable against one.", "The values with spin–orbit coupling rest on a further run, with no atom moved. All the others leave it out.", "The hull is built from a list of measured and predicted phases of these elements, in the same method. Most of those were relaxed by a learned potential and then loosely by DFT, which in a few left the potential's cell as it was.", "A label such as Ba1 counts that element's sites, in the structure's order.", "The formation energy is relative to bcc Ba, rhombohedral Sb and O₂ molecules.", "Our list of phases has no other structure of this formula, so none was compared.", "Without spin–orbit coupling, a narrow gap in r²SCAN+rVV10 of a compound of Sb, Te, Hg or Tl can be too wide as well as too narrow."], "caution": "Some of these results are doubtful; see the notes after them.", "values": {"formation_energy_eV_per_atom": -1.405, "energy_above_hull_meV_per_atom": 0, "cohesive_energy_eV_per_atom": 3.99, "band_gap_eV": 0.51, "gap_is_direct": false, "least_direct_gap_eV": 0.56, "density_g_per_cm3": 5.63, "volume_Å3_per_atom": 33.72, "magnetic_order": "none", "formation_energy_with_spin_orbit_eV_per_atom": -1.408, "band_gap_with_spin_orbit_eV": 0.48, "least_direct_gap_with_spin_orbit_eV": 0.53, "dimensions_of_bonding": 3, "is_polar": false, "nearest_neighbours_Å": {"Ba–O": 2.46, "Sb–Sb": 2.84}, "neighbours": {"Ba1": "1 O at 2.49 Å and 8 Sb at 3.60 to 3.78 Å", "Ba2": "2 O at 2.50 and 2.55 Å (82° apart) and 4 Sb (2 at 3.65, 1 at 3.72 and 1 at 3.74 Å) [2 more Sb at 4.11 to 4.15 Å]", "Ba3": "1 O at 2.46 Å and 7 Sb at 3.57 to 3.80 Å [1 more Sb at 3.94 Å]", "Sb1": "2 Sb at 2.85 and 2.96 Å (117° apart) and 6 Ba at 3.57 to 3.77 Å", "Sb2 and Sb4": "2 Sb at 2.84 to 2.96 Å (99 to 115° apart) and 4 Ba at 3.58 to 3.80 Å [more Ba from 3.94 Å]", "Sb3": "2 Sb at 2.84 and 2.87 Å (98° apart) and 5 Ba at 3.64 to 3.78 Å", "O": "4 Ba at 2.46 to 2.55 Å [OBa₄ tetrahedron, angles 98 to 117°]"}, "shortest_distances_of_other_pairs_Å": {"Ba–Ba": 3.81}, "lowest_mixture_of_other_formulas": [{"formula": "Ba2Sb3", "space_group": "P2_1/c", "share_of_atoms": 0.769, "formation_energy_eV_per_atom": -1.057, "structure_is_from": "the Materials Project"}, {"formula": "Ba3Sb2O6", "space_group": "P-1", "share_of_atoms": 0.211, "formation_energy_eV_per_atom": -2.45, "structure_is_from": "the Materials Project"}, {"formula": "BaO", "space_group": "Fm-3m", "share_of_atoms": 0.019, "formation_energy_eV_per_atom": -2.831, "structure_is_from": "the Materials Project"}], "energy_above_that_mixture_meV_per_atom": -19}, "structure": {"cell": {"a": 7.003, "b": 12.828, "c": 13.003, "beta": 112.5}, "sites": [["Ba", "4e", 0.1125, 0.0536, 0.2228], ["Ba", "4e", 0.2957, 0.5586, 0.0463], ["Ba", "4e", 0.3131, 0.2325, 0.981], ["Sb", "4e", 0.1523, 0.1564, 0.6864], ["Sb", "4e", 0.2036, 0.7298, 0.7642], ["Sb", "4e", 0.2208, 0.6544, 0.5627], ["Sb", "4e", 0.4325, 0.0165, 0.8422], ["O", "4e", 0.3331, 0.0872, 0.4216]], "relaxed_in": "r²SCAN+rVV10", "before_relaxation": {"source": "a calculated one from the Materials Project", "space_group": "P2_1/c", "cell": {"a": 7.096, "b": 13.036, "c": 13.108, "beta": 112.36}, "sites": [["Ba", "4e", 0.1112, 0.0526, 0.2214], ["Ba", "4e", 0.2963, 0.5582, 0.0471], ["Ba", "4e", 0.3105, 0.2345, 0.98], ["Sb", "4e", 0.1484, 0.1558, 0.6856], ["Sb", "4e", 0.2011, 0.7314, 0.7635], ["Sb", "4e", 0.2254, 0.656, 0.565], ["Sb", "4e", 0.4305, 0.0203, 0.842], ["O", "4e", 0.333, 0.086, 0.4207]]}}, "notes_on_the_results": {"notes": ["With a gap as narrow as this crystal's, r²SCAN+rVV10 can put the wrong valley lowest, as it does in Ge.", "The relaxed crystal is itself among the listed phases, one from the Materials Project, and the Materials Project or the COD lists a sample in its space group.", "No moments survive from a start with parallel spins.", "The band gap is indirect, from a point near k = (0, 0, 0.42) to a point near k = (0.13, 0, 0.12). At their nearest, the two edges' k-points lie 0.16 Å⁻¹ apart. The least direct gap lies at a point near k = (0.03, 0, 0.36). Here k is in the reciprocal axes of the conventional cell."]}, "run_times": {"relaxation_and_ground_state": ["The learned potential PET-MAD, first guess at the structure, which DFT may not use (32 atoms): 17 s on 4 vCPUs (AMD EPYC).", "r²SCAN+rVV10 single point, 3 runs (32 atoms): from 14 s (12 k-points) to 20 s (12 k-points, spin-polarised) on 16 vCPUs (AMD EPYC), summing to 51 s.", "r²SCAN+rVV10 relaxation (32 atoms, 20 k-points, 6 steps): 33 s on 16 vCPUs (AMD EPYC).", "r²SCAN+rVV10 single point with band energies, 6 runs (32 atoms, 24 k-points): from 23 s (bands at 10 k-points) to 72 s (bands at 77 k-points) on 16 vCPUs (AMD EPYC), summing to 3.6 min.", "r²SCAN+rVV10+SOC single point with band energies (32 atoms, 12 k-points, bands at 16 k-points): 84 s on 16 vCPUs (AMD EPYC).", "Together these used 1.7 vCPU-hours."]}}